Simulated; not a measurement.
{"series": "Core levels after a step on several surfaces: TiCl₄ binds at X–H and loses Cl as HCl", "what_changes": "the surface", "about": "These values are gathered from the members' own records, and the series may have further members that aren't given here. A pair of members is compared in the methods that have both. The methods disagree on it if two put it in opposite orders, each by more than any stated margin, and it's otherwise too close to tell if one is within that margin. Signs are counted likewise. A percentage is null where the mean size is within the margin. Agreement between methods doesn't show that they're right.", "quantities": [{"quantity": "Ti 2p3/2 binding energy from the clean face's vacuum level, in eV", "methods_and_checks": ["Plane-wave PAW DFT in VASP 6.6.1, as the difference of total energies with and without a core hole, corrected on a surface for the hole's periodic images. Each functional takes the same structure, which r²SCAN+rVV10 in our DFT code relaxed, mostly from a learned potential's proposal. Each element's binding energies are tied to one measured line, so the functionals' agreement on their size shows little, and it's their changes between members that test them. The runs have a frozen core, and on our test molecules r²SCAN's 2p shifts of Al, Si, P and S were on average 6 to 7% larger than all-electron PySCF's, by up to 0.6 eV, and some metals' were off by as large a share or more. A small shift whose initial- and final-state parts nearly cancel can be off by a larger one. A member with unlike atoms of an element gives the sort that its note names. Unless the quantity names an element, that atom can be of another element from one member to the next, as the one that binds comes first. Outside metals each face has its own zero, its vacuum level, so a change of binding energy between faces includes that of their potentials, and spectra wouldn't show it as it stands. Members can differ in their site and coverage, and their own records have the known errors."], "members": [{"member": "AlN(10-10), with one NH₂ on each top Al and one H on each top N", "note": "2p3/2 of Ti in Cl3Ti, bonded to 3 Cl, and to 2 N of the surface; its own record has a doubt; its sort is unchecked against measurements", "r²SCAN": 459.77, "HSE06": 459.61, "PBEsol": 459.47}, {"member": "GaAs(110), with one OH on each top Ga and one H on each top As", "note": "2p3/2 of Ti in Cl3Ti, bonded to 3 Cl, and to O of the surface; its own record has a doubt; its sort is unchecked against measurements. Its energy was slow to settle, probably as electrons drifted into a level that the hole pulls down, so every functional's value may include some or all of that transfer. Its values, but for PBEsol's, are from a second start, which stops sooner, with less transfer of electrons, and where a transfer is real the first may be the better.", "HSE06": 462.27, "PBEsol": 461.74}, {"member": "Ge(100)-(2×1), with one OH and one H on each dimer, and every OH on the same side of the row", "note": "2p3/2 of Ti in Cl3Ti, bonded to 3 Cl, and to O of the surface; its own record has a doubt; its sort is unchecked against measurements. Its energy was slow to settle, probably as electrons drifted into a level that the hole pulls down, so every functional's value may include some or all of that transfer. Its values, but for PBEsol's, are from a second start, which stops sooner, with less transfer of electrons, and where a transfer is real the first may be the better.", "HSE06": 461.9, "PBEsol": 461.44}, {"member": "Ge(100)-(2×1), with one SH and one H on each dimer, and every SH on the same side of the row", "note": "2p3/2 of Ti in Cl3Ti, bonded to 3 Cl, and to S of the surface; its own record has a doubt; its sort is unchecked against measurements. Its energy was slow to settle, probably as electrons drifted into a level that the hole pulls down, so every functional's value may include some or all of that transfer. Its values, but for PBEsol's, are from a second start, which stops sooner, with less transfer of electrons, and where a transfer is real the first may be the better.", "HSE06": 461.84, "PBEsol": 461.42}, {"member": "Si₀.₅Ge₀.₅(100), with OH on each dimer's Si and H on its Ge, on alternate sides of the row", "note": "2p3/2 of Ti in Cl3Ti, bonded to 3 Cl, and to O of the surface; its own record has a doubt; its sort is unchecked against measurements. Its energy was slow to settle, probably as electrons drifted into a level that the hole pulls down, so every functional's value may include some or all of that transfer.", "HSE06": 461.45, "PBEsol": 461.0}, {"member": "Si₀.₅Ge₀.₅(100)-(2×1), with one H on each dimer atom", "note": "2p3/2 of Ti in Cl3Ti, bonded to 3 Cl, and to Si of the surface; its own record has a doubt; its sort is unchecked against measurements. Its energy was slow to settle, probably as electrons drifted into a level that the hole pulls down, so every functional's value may include some or all of that transfer.", "r²SCAN": 460.87, "HSE06": 460.77, "PBEsol": 460.58}, {"member": "amorphous Al₂O₃ with 7.2 OH per nm²", "note": "2p3/2 of Ti in Cl3Ti, bonded to 3 Cl, and to O of the surface; its own record has a doubt; its sort is unchecked against measurements. Its energy was slow to settle, probably as electrons drifted into a level that the hole pulls down, so every functional's value may include some or all of that transfer. Its values, but for PBEsol's, are from a second start, which stops sooner, with less transfer of electrons, and where a transfer is real the first may be the better.", "HSE06": 462.98, "PBEsol": 462.45}, {"member": "amorphous InGaZnO₄ with 6.9 OH per nm²", "note": "2p3/2 of Ti in Cl3Ti, bonded to 3 Cl, and to 2 O of the surface; its own record has a doubt; its sort is unchecked against measurements. Its energy was slow to settle, probably as electrons drifted into a level that the hole pulls down, so every functional's value may include some or all of that transfer. Its values, but for PBEsol's, are from a second start, which stops sooner, with less transfer of electrons, and where a transfer is real the first may be the better.", "HSE06": 462.87, "PBEsol": 462.23}, {"member": "amorphous Ta₂O₅ with 4.7 OH per nm²", "note": "2p3/2 of Ti in Cl3Ti, bonded to 3 Cl, and to 3 O of the surface; its own record has a doubt; its sort is unchecked against measurements. Its energy was slow to settle, probably as electrons drifted into a level that the hole pulls down, so every functional's value may include some or all of that transfer.", "r²SCAN": 462.85, "HSE06": 463.08, "PBEsol": 462.39}, {"member": "hydroxylated MgO(111), with 13.1 bridging OH per nm²", "note": "2p3/2 of Ti in Cl3Ti, bonded to 3 Cl, and to 3 O of the surface; its own record has a doubt; its sort is unchecked against measurements. Its energy was slow to settle, probably as electrons drifted into a level that the hole pulls down, so every functional's value may include some or all of that transfer. Its values, but for PBEsol's, are from a second start, which stops sooner, with less transfer of electrons, and where a transfer is real the first may be the better.", "r²SCAN": 460.41, "HSE06": 460.54, "PBEsol": 459.99}, {"member": "hydroxylated anatase TiO₂(001), with 4.7 terminal OH per nm²", "note": "2p3/2 of Ti in Cl3Ti, bonded to 3 Cl, and to 2 O of the surface; its own record has a doubt; its sort is unchecked against measurements", "r²SCAN": 463.07, "HSE06": 463.19, "PBEsol": 462.65}, {"member": "hydroxylated bixbyite Y₂O₃(111), with 3.1 bridging OH per nm²", "note": "2p3/2 of Ti in Cl3Ti, bonded to 3 Cl, and to 2 O of the surface; its own record has a doubt; its sort is unchecked against measurements. Its energy was slow to settle, probably as electrons drifted into a level that the hole pulls down, so every functional's value may include some or all of that transfer.", "r²SCAN": 460.82, "HSE06": 460.88, "PBEsol": 460.5}, {"member": "hydroxylated hexagonal La₂O₃(0001), with 10.0 OH per nm²", "note": "2p3/2 of Ti in Cl3Ti, bonded to 3 Cl, and to 3 O of the surface; its own record has a doubt; its sort is unchecked against measurements. Its energy was slow to settle, as La₂O₃'s is without a hole too.", "r²SCAN": 461.15, "HSE06": 461.45, "PBEsol": 460.81}, {"member": "hydroxylated monoclinic HfO₂(-111), with 2.3 terminal OH and 2.3 bridging OH per nm²", "note": "2p3/2 of Ti in Cl3Ti, bonded to 3 Cl, and to 2 O of the surface; its own record has a doubt; its sort is unchecked against measurements. Its energy was slow to settle, probably as electrons drifted into a level that the hole pulls down, so every functional's value may include some or all of that transfer.", "r²SCAN": 462.65, "HSE06": 462.76, "PBEsol": 462.26}, {"member": "hydroxylated monoclinic ZrO₂(-111), with 4.5 bridging OH per nm²", "note": "2p3/2 of Ti in Cl3Ti, bonded to 3 Cl, and to 2 O of the surface; its own record has a doubt; its sort is unchecked against measurements. Its energy was slow to settle, probably as electrons drifted into a level that the hole pulls down, so every functional's value may include some or all of that transfer.", "r²SCAN": 462.1, "HSE06": 462.19, "PBEsol": 461.74}, {"member": "hydroxylated rutile SnO₂(110), with 4.7 terminal OH and 4.7 bridging OH per nm²", "note": "2p3/2 of Ti in Cl3Ti, bonded to 3 Cl, and to 2 O of the surface; its sort is unchecked against measurements", "r²SCAN": 462.8, "HSE06": 462.89, "PBEsol": 462.31}, {"member": "hydroxylated wurtzite ZnO(10-10), with 3.0 terminal OH, 3.0 bridging OH and 3.0 H₂O per nm²", "note": "2p3/2 of Ti in Cl3Ti, bonded to 3 Cl, and to 2 O of the surface; its own record has a doubt; its sort is unchecked against measurements. Its energy was slow to settle, probably as electrons drifted into a level that the hole pulls down, so every functional's value may include some or all of that transfer.", "r²SCAN": 461.8, "HSE06": 461.97, "PBEsol": 461.37}, {"member": "hydroxylated α-Al₂O₃(0001), with 15.3 bridging OH per nm²", "note": "2p3/2 of Ti in Cl3Ti, bonded to 3 Cl, and to 3 O of the surface; its own record has a doubt; its sort is unchecked against measurements. Its energy was slow to settle, probably as electrons drifted into a level that the hole pulls down, so every functional's value may include some or all of that transfer. Its values, but for PBEsol's, are from a second start, which stops sooner, with less transfer of electrons, and where a transfer is real the first may be the better.", "r²SCAN": 462.0, "HSE06": 462.19, "PBEsol": 461.54}, {"member": "hydroxylated β-Ga₂O₃(010), with 5.8 terminal OH and 5.8 bridging OH per nm²", "note": "2p3/2 of Ti in Cl3Ti, bonded to 3 Cl, and to 3 O of the surface; its own record has a doubt; its sort is unchecked against measurements. Its energy was slow to settle, probably as electrons drifted into a level that the hole pulls down, so every functional's value may include some or all of that transfer. Its values, but for PBEsol's, are from a second start, which stops sooner, with less transfer of electrons, and where a transfer is real the first may be the better.", "r²SCAN": 463.42, "HSE06": 463.71, "PBEsol": 462.87}, {"member": "zinc-blende ZnS(110), with one H₂S for each top Zn, a third of them split into SH and H", "note": "2p3/2 of Ti in Cl3Ti, bonded to 3 Cl, and to S of the surface; its own record has a doubt; its sort is unchecked against measurements. Its energy was slow to settle, probably as electrons drifted into a level that the hole pulls down, so every functional's value may include some or all of that transfer. Its values, but for PBEsol's, are from a second start, which stops sooner, with less transfer of electrons, and where a transfer is real the first may be the better.", "r²SCAN": 461.75, "HSE06": 461.79, "PBEsol": 461.33}]}, {"quantity": "Cl 2p3/2 binding energy from the clean face's vacuum level, in eV", "methods_and_checks": ["Plane-wave PAW DFT in VASP 6.6.1, as the difference of total energies with and without a core hole, corrected on a surface for the hole's periodic images. Each functional takes the same structure, which r²SCAN+rVV10 in our DFT code relaxed, mostly from a learned potential's proposal. Each element's binding energies are tied to one measured line, so the functionals' agreement on their size shows little, and it's their changes between members that test them. The runs have a frozen core, and on our test molecules r²SCAN's 2p shifts of Al, Si, P and S were on average 6 to 7% larger than all-electron PySCF's, by up to 0.6 eV, and some metals' were off by as large a share or more. A small shift whose initial- and final-state parts nearly cancel can be off by a larger one. A member with unlike atoms of an element gives the sort that its note names. Unless the quantity names an element, that atom can be of another element from one member to the next, as the one that binds comes first. Outside metals each face has its own zero, its vacuum level, so a change of binding energy between faces includes that of their potentials, and spectra wouldn't show it as it stands. Members can differ in their site and coverage, and their own records have the known errors."], "members": [{"member": "AlN(10-10), with one NH₂ on each top Al and one H on each top N", "note": "2p3/2 of Cl in Cl3Ti, bonded to Ti; the mean of 1 at 201.37 and 2 at 202.09 in r²SCAN; its own record has a doubt; its sort is unchecked against measurements", "r²SCAN": 201.85, "HSE06": 201.82, "PBEsol": 201.91}, {"member": "GaAs(110), with one OH on each top Ga and one H on each top As", "note": "2p3/2 of Cl in Cl3Ti, bonded to Ti; its sort is unchecked against measurements", "r²SCAN": 204.22, "HSE06": 204.3, "PBEsol": 204.17}, {"member": "Ge(100)-(2×1), with one OH and one H on each dimer, and every OH on the same side of the row", "note": "2p3/2 of Cl in Cl3Ti, bonded to Ti; its sort is unchecked against measurements", "r²SCAN": 203.75, "HSE06": 203.82, "PBEsol": 203.7}, {"member": "Ge(100)-(2×1), with one SH and one H on each dimer, and every SH on the same side of the row", "note": "2p3/2 of Cl in Cl3Ti, bonded to Ti; its own record has a doubt; its sort is unchecked against measurements. Its energy was slow to settle, probably as electrons drifted into a level that the hole pulls down, so every functional's value may include some or all of that transfer.", "r²SCAN": 204.15, "HSE06": 204.22, "PBEsol": 204.09}, {"member": "Si₀.₅Ge₀.₅(100), with OH on each dimer's Si and H on its Ge, on alternate sides of the row", "note": "2p3/2 of Cl in Cl3Ti, bonded to Ti; its own record has a doubt; its sort is unchecked against measurements. Its energy was slow to settle, probably as electrons drifted into a level that the hole pulls down, so every functional's value may include some or all of that transfer.", "r²SCAN": 203.86, "HSE06": 203.99, "PBEsol": 203.8}, {"member": "Si₀.₅Ge₀.₅(100)-(2×1), with one H on each dimer atom", "note": "2p3/2 of Cl in Cl3Ti, bonded to Ti; its own record has a doubt; its sort is unchecked against measurements. Its energy was slow to settle, probably as electrons drifted into a level that the hole pulls down, so every functional's value may include some or all of that transfer.", "r²SCAN": 203.83, "HSE06": 203.9, "PBEsol": 203.78}, {"member": "amorphous Al₂O₃ with 7.2 OH per nm²", "note": "2p3/2 of Cl in Cl3Ti, bonded to Ti; its own record has a doubt; its sort is unchecked against measurements", "r²SCAN": 204.18, "HSE06": 204.21, "PBEsol": 204.11}, {"member": "amorphous InGaZnO₄ with 6.9 OH per nm²", "note": "2p3/2 of Cl in Cl3Ti, bonded to Ti, and to Ga of the surface; its own record has a doubt; its sort is unchecked against measurements", "r²SCAN": 204.13, "HSE06": 204.22, "PBEsol": 204.06}, {"member": "amorphous Ta₂O₅ with 4.7 OH per nm²", "note": "2p3/2 of Cl in Cl3Ti, bonded to Ti; its sort is unchecked against measurements", "r²SCAN": 203.16, "HSE06": 203.22, "PBEsol": 203.16}, {"member": "hydroxylated MgO(111), with 13.1 bridging OH per nm²", "note": "2p3/2 of Cl in Cl3Ti, bonded to Ti; the mean of 1 at 200.54 and 2 at 201.06 in r²SCAN; its sort is unchecked against measurements", "r²SCAN": 200.89, "HSE06": 200.88, "PBEsol": 200.95}, {"member": "hydroxylated anatase TiO₂(001), with 4.7 terminal OH per nm²", "note": "2p3/2 of Cl in Cl3Ti, bonded to Ti, and to Ti of the surface; its own record has a doubt; its sort is unchecked against measurements", "r²SCAN": 203.98, "HSE06": 204.1, "PBEsol": 203.95}, {"member": "hydroxylated bixbyite Y₂O₃(111), with 3.1 bridging OH per nm²", "note": "2p3/2 of Cl in Cl3Ti, bonded to Ti, and to 2 Y of the surface; its own record has a doubt; its sort is unchecked against measurements", "r²SCAN": 202.72, "HSE06": 202.71, "PBEsol": 202.74}, {"member": "hydroxylated hexagonal La₂O₃(0001), with 10.0 OH per nm²", "note": "2p3/2 of Cl in Cl3Ti, bonded to Ti, and to La of the surface; its own record has a doubt; its sort is unchecked against measurements. Its energy was slow to settle, as La₂O₃'s is without a hole too.", "r²SCAN": 202.03, "HSE06": 202.07, "PBEsol": 202.03}, {"member": "hydroxylated monoclinic HfO₂(-111), with 2.3 terminal OH and 2.3 bridging OH per nm²", "note": "2p3/2 of Cl in Cl3Ti, bonded to Ti, and to Hf of the surface; its sort is unchecked against measurements", "r²SCAN": 203.93, "HSE06": 203.98, "PBEsol": 203.93}, {"member": "hydroxylated monoclinic ZrO₂(-111), with 4.5 bridging OH per nm²", "note": "2p3/2 of Cl in Cl3Ti, bonded to Ti, and to Zr of the surface; the mean of 1 at 203.36 and 1 at 203.91 in r²SCAN; its sort is unchecked against measurements", "r²SCAN": 203.64, "HSE06": 203.68, "PBEsol": 203.65}, {"member": "hydroxylated rutile SnO₂(110), with 4.7 terminal OH and 4.7 bridging OH per nm²", "note": "2p3/2 of Cl in Cl3Ti, bonded to Ti; the mean of 2 at 203.23 and 1 at 203.75 in r²SCAN; its sort is unchecked against measurements", "r²SCAN": 203.4, "HSE06": 203.46, "PBEsol": 203.36}, {"member": "hydroxylated wurtzite ZnO(10-10), with 3.0 terminal OH, 3.0 bridging OH and 3.0 H₂O per nm²", "note": "2p3/2 of Cl in Cl3Ti, bonded to Ti; its own record has a doubt; its sort is unchecked against measurements", "r²SCAN": 202.52, "HSE06": 202.6, "PBEsol": 202.49}, {"member": "hydroxylated α-Al₂O₃(0001), with 15.3 bridging OH per nm²", "note": "2p3/2 of Cl in Cl3Ti, bonded to Ti; the mean of 1 at 202.03 and 2 at 202.61 in r²SCAN; its sort is unchecked against measurements", "r²SCAN": 202.42, "HSE06": 202.44, "PBEsol": 202.45}, {"member": "hydroxylated β-Ga₂O₃(010), with 5.8 terminal OH and 5.8 bridging OH per nm²", "note": "2p3/2 of Cl in Cl3Ti, bonded to Ti; the mean of 2 at 203.56 and 1 at 204.00 in r²SCAN; its own record has a doubt; its sort is unchecked against measurements", "r²SCAN": 203.7, "HSE06": 203.8, "PBEsol": 203.67}, {"member": "zinc-blende ZnS(110), with one H₂S for each top Zn, a third of them split into SH and H", "note": "2p3/2 of Cl in Cl3Ti, bonded to Ti; its sort is unchecked against measurements", "r²SCAN": 203.89, "HSE06": 203.93, "PBEsol": 203.86}], "agreement": {"margin": 0.1, "all methods": {"on_each_member's_sign": {"agree": 20, "disagree": 0}, "on_each_pair's_order": {"agree": 169, "disagree": 0, "too_close_to_tell": 21}}, "HSE06 against r²SCAN": {"on_each_member's_sign": {"agree": 20, "disagree": 0}, "on_each_pair's_order": {"agree": 171, "disagree": 0, "too_close_to_tell": 19}, "mean_difference": 0.055, "mean_absolute_difference_as_percent_of_the_mean_size": 0.0, "mean_absolute_difference_in_changes_between_members_as_percent_of_their_mean_size": 4.8}, "PBEsol against r²SCAN": {"on_each_member's_sign": {"agree": 20, "disagree": 0}, "on_each_pair's_order": {"agree": 170, "disagree": 0, "too_close_to_tell": 20}, "mean_difference": -0.0195, "mean_absolute_difference_as_percent_of_the_mean_size": 0.0, "mean_absolute_difference_in_changes_between_members_as_percent_of_their_mean_size": 4.5}}}, {"quantity": "shift from the substrate's own line, of a surface atom that the species has changed, in eV", "methods_and_checks": ["Plane-wave PAW DFT in VASP 6.6.1, as the difference of total energies with and without a core hole, corrected on a surface for the hole's periodic images. Each functional takes the same structure, which r²SCAN+rVV10 in our DFT code relaxed, mostly from a learned potential's proposal. Each element's binding energies are tied to one measured line, so the functionals' agreement on their size shows little, and it's their changes between members that test them. The runs have a frozen core, and on our test molecules r²SCAN's 2p shifts of Al, Si, P and S were on average 6 to 7% larger than all-electron PySCF's, by up to 0.6 eV, and some metals' were off by as large a share or more. A small shift whose initial- and final-state parts nearly cancel can be off by a larger one. A member with unlike atoms of an element gives the sort that its note names. Unless the quantity names an element, that atom can be of another element from one member to the next, as the one that binds comes first. Outside metals each face has its own zero, its vacuum level, so a change of binding energy between faces includes that of their potentials, and spectra wouldn't show it as it stands. Members can differ in their site and coverage, and their own records have the known errors."], "members": [{"member": "AlN(10-10), with one NH₂ on each top Al and one H on each top N", "note": "1s of surface N bonded to Al, and to Ti of the species; its own record has a doubt; its sort is unchecked against measurements", "r²SCAN": -1.63, "HSE06": -1.62, "PBEsol": -1.48}, {"member": "Si₀.₅Ge₀.₅(100)-(2×1), with one H on each dimer atom", "note": "2p3/2 of surface Si bonded to 3 Ge, and to Ti of the species; its sort is unchecked against measurements", "r²SCAN": -0.21, "HSE06": -0.13, "PBEsol": -0.21}, {"member": "TiN(111), with a full layer of NH in the places of the next N", "note": "1s of surface N bonded to 3 Ti, and to Ti of the species; its sort is unchecked against measurements", "r²SCAN": -1.15, "RPBE": -1.15, "PBEsol": -1.14}, {"member": "amorphous Al₂O₃ with 7.2 OH per nm²", "note": "1s of surface O bonded to Al, and to Ti of the species; its own record has a doubt; its sort is unchecked against measurements", "r²SCAN": -0.02, "HSE06": 0.01, "PBEsol": -0.02}, {"member": "amorphous InGaZnO₄ with 6.9 OH per nm²", "note": "1s of surface O bonded to Ga, and to Ti of the species; its own record has a doubt; its sort is unchecked against measurements", "r²SCAN": 1.3, "HSE06": 1.35, "PBEsol": 1.2}, {"member": "amorphous Ta₂O₅ with 4.7 OH per nm²", "note": "1s of surface O bonded to 2 Ta, and to Ti of the species; its sort is unchecked against measurements", "r²SCAN": -0.08, "HSE06": -0.1, "PBEsol": -0.12}, {"member": "hydroxylated MgO(111), with 13.1 bridging OH per nm²", "note": "1s of surface O bonded to 3 Mg, and to Ti of the species; its sort is unchecked against measurements", "r²SCAN": 0.66, "HSE06": 0.73, "PBEsol": 0.64}, {"member": "hydroxylated anatase TiO₂(001), with 4.7 terminal OH per nm²", "note": "2p3/2 of surface Ti bonded to 5 O, and to Cl of the species; its own record has a doubt; its sort is unchecked against measurements. Its energy was slow to settle, probably as electrons drifted into a level that the hole pulls down, so every functional's value may include some or all of that transfer.", "HSE06": 0.0, "PBEsol": 0.02}, {"member": "hydroxylated bixbyite Y₂O₃(111), with 3.1 bridging OH per nm²", "note": "1s of surface O bonded to Y, and to Ti of the species; its own record has a doubt; its sort is unchecked against measurements", "r²SCAN": 0.89, "HSE06": 0.97, "PBEsol": 0.78}, {"member": "hydroxylated hexagonal La₂O₃(0001), with 10.0 OH per nm²", "note": "1s of surface O bonded to 3 La, and to Ti of the species; its own record has a doubt; its sort is unchecked against measurements. Its energy was slow to settle, as La₂O₃'s is without a hole too.", "r²SCAN": 1.44, "HSE06": 1.53, "PBEsol": 1.32}, {"member": "hydroxylated monoclinic HfO₂(-111), with 2.3 terminal OH and 2.3 bridging OH per nm²", "note": "4f7/2 of surface Hf bonded to 6 O, and to Cl of the species; its sort is unchecked against measurements", "r²SCAN": 0.23, "HSE06": 0.25, "PBEsol": 0.21}, {"member": "hydroxylated monoclinic ZrO₂(-111), with 4.5 bridging OH per nm²", "note": "3d5/2 of surface Zr bonded to 6 O, and to Cl of the species; its sort is unchecked against measurements", "r²SCAN": 0.06, "HSE06": 0.06, "PBEsol": 0.05}, {"member": "hydroxylated rutile SnO₂(110), with 4.7 terminal OH and 4.7 bridging OH per nm²", "note": "1s of surface O bonded to Sn, and to Ti of the species; its sort is unchecked against measurements", "r²SCAN": -0.34, "HSE06": -0.37, "PBEsol": -0.3}, {"member": "hydroxylated wurtzite ZnO(10-10), with 3.0 terminal OH, 3.0 bridging OH and 3.0 H₂O per nm²", "note": "1s of surface O bonded to Zn, and to Ti of the species; its own record has a doubt; its sort is unchecked against measurements", "r²SCAN": 0.01, "HSE06": 0.04, "PBEsol": -0.04}, {"member": "hydroxylated α-Al₂O₃(0001), with 15.3 bridging OH per nm²", "note": "1s of surface O bonded to 2 Al, and to Ti of the species; its sort is unchecked against measurements", "r²SCAN": 0.0, "HSE06": 0.05, "PBEsol": 0.0}, {"member": "hydroxylated β-Ga₂O₃(010), with 5.8 terminal OH and 5.8 bridging OH per nm²", "note": "1s of surface O bonded to 2 Ga, and to Ti of the species; its own record has a doubt; its sort is unchecked against measurements", "r²SCAN": 0.25, "HSE06": 0.27, "PBEsol": 0.23}, {"member": "zinc-blende ZnS(110), with one H₂S for each top Zn, a third of them split into SH and H", "note": "2p3/2 of surface S bonded to Zn, and to Ti of the species; its sort is unchecked against measurements", "r²SCAN": -0.09, "HSE06": -0.05, "PBEsol": -0.1}]}, {"quantity": "Ti 2p3/2 binding energy from the Fermi level, in eV", "methods_and_checks": ["Plane-wave PAW DFT in VASP 6.6.1, as the difference of total energies with and without a core hole, corrected on a surface for the hole's periodic images. Each functional takes the same structure, which r²SCAN+rVV10 in our DFT code relaxed, mostly from a learned potential's proposal. Each element's binding energies are tied to one measured line, so the functionals' agreement on their size shows little, and it's their changes between members that test them. The runs have a frozen core, and on our test molecules r²SCAN's 2p shifts of Al, Si, P and S were on average 6 to 7% larger than all-electron PySCF's, by up to 0.6 eV, and some metals' were off by as large a share or more. A small shift whose initial- and final-state parts nearly cancel can be off by a larger one. A member with unlike atoms of an element gives the sort that its note names. Unless the quantity names an element, that atom can be of another element from one member to the next, as the one that binds comes first. Outside metals each face has its own zero, its vacuum level, so a change of binding energy between faces includes that of their potentials, and spectra wouldn't show it as it stands. Members can differ in their site and coverage, and their own records have the known errors."], "members": [{"member": "TiN(111), with a full layer of NH in the places of the next N", "note": "2p3/2 of Ti in Cl3Ti, bonded to 3 Cl, and to 3 N of the surface; its own record has a doubt; its sort is unchecked against measurements. The runs have no spin, and for such a Ti cases with and without spin compare poorly.", "RPBE": 455.74, "PBEsol": 455.69}, {"member": "TiN(111), with a full layer of O in the places of the next N, and H on one O in three", "note": "2p3/2 of Ti in Cl3Ti, bonded to 3 Cl, and to 3 O of the surface; its own record has a doubt; its sort is unchecked against measurements. The runs have no spin, and for such a Ti cases with and without spin compare poorly.", "RPBE": 456.01, "PBEsol": 455.99}]}, {"quantity": "Cl 2p3/2 binding energy from the Fermi level, in eV", "methods_and_checks": ["Plane-wave PAW DFT in VASP 6.6.1, as the difference of total energies with and without a core hole, corrected on a surface for the hole's periodic images. Each functional takes the same structure, which r²SCAN+rVV10 in our DFT code relaxed, mostly from a learned potential's proposal. Each element's binding energies are tied to one measured line, so the functionals' agreement on their size shows little, and it's their changes between members that test them. The runs have a frozen core, and on our test molecules r²SCAN's 2p shifts of Al, Si, P and S were on average 6 to 7% larger than all-electron PySCF's, by up to 0.6 eV, and some metals' were off by as large a share or more. A small shift whose initial- and final-state parts nearly cancel can be off by a larger one. A member with unlike atoms of an element gives the sort that its note names. Unless the quantity names an element, that atom can be of another element from one member to the next, as the one that binds comes first. Outside metals each face has its own zero, its vacuum level, so a change of binding energy between faces includes that of their potentials, and spectra wouldn't show it as it stands. Members can differ in their site and coverage, and their own records have the known errors."], "members": [{"member": "TiN(111), with a full layer of NH in the places of the next N", "note": "2p3/2 of Cl in Cl3Ti, bonded to Ti; the mean of 1 at 197.53 and 2 at 197.92 in r²SCAN; its sort is unchecked against measurements", "r²SCAN": 197.79, "RPBE": 197.76, "PBEsol": 197.82}, {"member": "TiN(111), with a full layer of O in the places of the next N, and H on one O in three", "note": "2p3/2 of Cl in Cl3Ti, bonded to Ti; its sort is unchecked against measurements", "r²SCAN": 197.92, "RPBE": 197.93, "PBEsol": 197.95}], "agreement": {"margin": 0.1, "all methods": {"on_each_member's_sign": {"agree": 2, "disagree": 0}, "on_each_pair's_order": {"agree": 1, "disagree": 0}}, "RPBE against r²SCAN": {"on_each_member's_sign": {"agree": 2, "disagree": 0}, "on_each_pair's_order": {"agree": 1, "disagree": 0}, "mean_difference": -0.01, "mean_absolute_difference_as_percent_of_the_mean_size": 0.0, "mean_absolute_difference_in_changes_between_members_as_percent_of_their_mean_size": 30.8}, "PBEsol against r²SCAN": {"on_each_member's_sign": {"agree": 2, "disagree": 0}, "on_each_pair's_order": {"agree": 1, "disagree": 0}, "mean_absolute_difference_as_percent_of_the_mean_size": 0.0, "mean_absolute_difference_in_changes_between_members_as_percent_of_their_mean_size": 0.0}}}]}